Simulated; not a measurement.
{"formula": "Sr2CuRuO6", "space_group": "I4/m", "property": "orbital make-up of the electronic states", "method": {"name": "r²SCAN+U (U = 3 eV on Cu), with Löwdin's projections of the states", "program": "our DFT code", "known_error": "In our tests on eleven compounds of Cr to Ni, VASP's U, which acts on other orbitals than our DFT code's, gave the d states 1 to 9 points more of the valence edge, in one made the lowest empty state another band's, and moved the d states' centre up by up to 0.4 eV and the anion's p down by up to 0.6 in the five where those were compared, while another choice of orbitals often changes a share by 10 to 60% of itself."}, "notes": ["Our DFT code projects the states on free atoms' orbitals, made orthogonal by Löwdin's method, and our own script averages over energy, so counts and shares are approximate.", "A shell's centre is the mean energy of the middle 80% of its filled states, over all its element's atoms, and its marks are the means around their 10% and 90% points. Its count includes its share of the bonds, so a formally empty shell has one too.", "What a shell has below the lowest energy that is counted, as in the 2s bands of N, O and F, is left out, so its count can be short.", "Energies are from the Fermi level, and states are counted down to −12 eV. A shell may have gaps between its marks, so its centre is a mean and needn't be a level. Weight in a distant band can pull a mark far out, and the centre too.", "The U lowers the filled states of the shell that it acts on and raises the empty ones, so these figures depend on its size.", "Densities of states are of both spins, and are converged to about 5%, except beside narrow peaks and in dips. Those at the Fermi level are averaged over about 0.1 eV, so beside a steep edge they take in its tail.", "The rest of the states lies in shells that aren't named, such as most elements' outer s, or in no orbital, as between the atoms. Most metals' empty p shells aren't projected on, so their neighbours' counts and shares take in part of that weight.", "The empty d shell of Sr is projected on for the shares, and not for the counts.", "The d shell of Sr is wide enough to take in part of the neighbours' states, so its weight at the Fermi level can be too high.", "The remaining notes are on the crystal's structure and ground state.", "r²SCAN+U can choose the wrong magnetic order, or give one to a crystal that really has none.", "With a U, an order of the d orbitals can distort a crystal far more than it really does."], "caution": "The crystal's structure or ground state is in some doubt; see the notes after the results.", "structure": {"cell": {"a": 5.344, "c": 8.506}, "sites": [["Sr", "4d", 0, 0.5, 0.25], ["Cu", "2a", 0, 0, 0], ["Ru", "2b", 0, 0, 0.5], ["O", "4e", 0, 0, 0.2728], ["O", "8h", 0.1992, 0.3076, 0]], "relaxed_in": "r²SCAN+U (U = 3 eV on Cu)", "starting_structure": "a calculated one from the Open Quantum Materials Database"}, "values": {"filled_shells": {"Cu 3d": {"electrons_per_atom": 9.1, "centre_eV": -3.82, "lower_mark_eV": -5.8, "upper_mark_eV": -1.5}, "Ru 4d": {"electrons_per_atom": 5.4, "centre_eV": -4.87, "lower_mark_eV": -6.5, "upper_mark_eV": -0.6}, "O 2p": {"electrons_per_atom": 5.0, "centre_eV": -2.82, "lower_mark_eV": -5.8, "upper_mark_eV": -0.9}}, "states_at_the_fermi_level_per_eV_per_atom": 0.47, "mean_states_per_eV_per_atom_in_ranges_from_the_fermi_level": {"−1.5 to 0 eV": 0.7, "−0.3 to 0 eV": 0.44, "0 to 0.3 eV": 0.28, "0 to 1.5 eV": 0.28}, "shares_at_the_fermi_level_percent": {"O 2p": 56, "Ru 4d": 36, "Sr 4d": 3, "Cu 3d": 2, "the rest": 3}, "states_at_the_fermi_level_per_eV_per_atom_of_its_element": {"Sr 4d": 0.071, "Cu 3d": 0.1, "Ru 4d": 1.72, "O 2p": 0.44}}, "ground_state": {"method": "r²SCAN+U", "program": "our DFT code", "energy_above_hull_meV_per_atom": 15, "magnetic_order": "ferrimagnetic"}, "notes_on_the_results": {"notes": ["Within 1.5 eV of the Fermi level the density of states, per eV and atom and averaged over about 0.1 eV, is highest (1.55) at −1.30 eV. It stays above half of that from −2.23 to −1.02 eV, which reaches beyond those 1.5 eV. Within 1.5 eV of the Fermi level it is lowest (0.004) at +0.60 eV.", "The remaining notes are on the crystal's structure and ground state.", "The crystal's relaxation began in space group R-3 with 10 atoms in the primitive cell, and didn't keep that symmetry, though it ended within 0.03 Å of some that it had lacked.", "The Cu and Ru ions lie on a symmetry axis and, by a rough count from the net moment, may have their d level partly filled, and no run started from a Jahn–Teller distortion that alternates from ion to ion. So r²SCAN+U could have missed a gap that needs such a distortion, or an order of the orbitals or charges.", "The electrons with a U may settle in several states, and this is the lowest that a search found in this cell.", "The crystal comes out as a metal with its U, which suits insulators: a U favours moments, and an order of charges or orbitals that would open a gap can be missed.", "The ground state leaves out spin–orbit coupling, which is strong on Ru, and can change or remove the moments, and with them the order and any gap."]}, "run_times": {"this_property": ["Our DFT code, r²SCAN+U single point with density of states, 2 runs (10 atoms, 8×8×8 k-mesh, 16×16×16 k-mesh for the density of states, spin-polarised): 45 to 56 s each on 16 vCPUs (AMD EPYC).", "Of these, the runs added for the analysis of the shells (methods run: r²SCAN+U) used 12 vCPU-minutes.", "Of these, the runs added for the analysis of the Fermi level (methods run: r²SCAN+U) used 15 vCPU-minutes.", "A calculation may also rest on runs that weren't added for it."]}}